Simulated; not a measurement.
{"property": "binding of a point defect to a dislocation", "host": "GaN", "host_structure": "wurtzite", "dislocation": "threading screw (c-type) dislocation", "burgers_vector": "[0001], 5.18 Å long", "line": "[0001]", "form": "a bonding that the learned potential proposed", "defect": "Al in place of Ga", "series": ["Substitutes for Ga, and its vacancy, at the threading screw (c-type) dislocation in GaN, by defect", "Al in place of Ga at the dislocations of GaN, by dislocation"], "definition": "The defect's energy in the perfect crystal less that at its best place found at the core, each over the same cell without it, so that a positive value means attraction. The defect is defined by the atoms added and removed, and may take any shape. The main value has the Fermi level at the middle of each method's own gap, and on each side the charge that HSE06 makes stable there, among those found. The cores' own bands keep their filling.", "cell": "A periodic cell of 672 atoms, 10.4 Å long along the line, has two straight dislocations of opposite sign. Each lies 18 Å from the nearest other, and the cell was strained to cancel its mean stress, except along the line. One dislocation takes the defect.", "method": "Plane-wave PAW DFT in our DFT code, at 0 K, with no vibrations or spin–orbit coupling. Every run has a cutoff of 330 eV (the middle of its fade, and below the program's default for many elements) and Gaussian smearing of 0.01 eV. r²SCAN relaxed the structures, at its own lattice. The values in HSE06 and a dielectric-dependent r²SCAN hybrid (18.4% exact exchange, which is 1/ε∞ in r²SCAN) are single points on those. Each supercell's energy follows our DFT code's search for lower electronic states, magnetic ones included. The reference is a perfect supercell of 672 atoms with the same length along the line. Forces are under 0.02 eV/Å, at the k-point (¼, ¼, ¼). Charged cells have Kumagai and Oba's correction, with r²SCAN's static permittivity (a mean of 9.9), and the two cells are aligned by the potential at the atoms farthest from the cores. A charge counts only where our own test finds its carriers bound to the defect, and not spread through the cell or along a core. A carrier that only a hybrid's own relaxation would trap is missed.", "search": "At the core the learned potential PET-MAD made 62 relaxations, from unlike sites and from random leaps. At each charge of the main search another learned potential relaxed 42 starts. DFT relaxed 26 structures: the lowest of those and some sites picked for their strain or bonding, and at other charges its own lowest and some with a bond opened. The perfect crystal was searched likewise, with 3 in DFT.", "known_errors": "This kind of calculation missed its small check against measurements. In Si, r²SCAN binds neutral O 44% and neutral B 90% more strongly than measured, and neutral Au 53% more weakly, though measurements average over sites. A weaker check of sites, mostly against images of nitride alloys, passed with 9 of 10: in eight cases in GaN, AlN and diamond (four from one experiment) r²SCAN puts the solute on the observed side of the core, as its size alone would, and in GaN it picks the dislocation that gathers more Al, but not the one that gathers more Mg. Binding energies in other hosts, and the charge levels, are unchecked. In 15 repeats, a cell with 1.8 times the atoms changed r²SCAN's binding by 0.025 eV (3%) on average, and by up to 0.08 eV (20%) for a charged dopant in GaAs. In 5, a longer line changed it by 0.016 eV (1%) on average. In 29 random cases, two searches from different seeds, one twice as wide and neither with exchanges of atoms, gave main values within 0.05 eV in 25. For a vacancy and an interstitial in SiC they differed by 0.6 and 0.7 eV (19 and 66%). In 6 cases the energy at some charge differed by over 0.1 eV, so the other charges and the levels are less sure. On 67 bindings in 14 semiconductors, r²SCAN in VASP differed by 0.024 eV (2%) on average, and at most by 0.18 eV (43%), for Cu in InP. That leaves out five in which VASP ended in another spin state, and those in which it gave no value. In 58 tests of r²SCAN, PBEsol and RPBE on small cells, these settings gave forces within 0.5% of those at 600 eV with the default cores.", "charge": {"at_the_core": 0, "in_the_perfect_crystal": 0}, "binding_energy_eV": {"r²SCAN": 0.08, "HSE06": 0.09, "dielectric-dependent r²SCAN hybrid": 0.09}, "agreement": "All find attraction. They span 0.01 eV, or 12% of their mean size.", "by_charge": {"+2": {"r²SCAN at the core": "leaves holes in a band", "r²SCAN in the perfect crystal": "leaves holes in a band"}, "+1": {"r²SCAN at the core": "4 N at 1.87–1.91 Å, 1.0 μB, but not stable while the clean core is neutral, so the core itself may hold these carriers", "r²SCAN in the perfect crystal": "not calculated"}, "0": {"r²SCAN at the core": "4 N at 1.86–1.89 Å, 0.0 μB", "r²SCAN in the perfect crystal": "4 N at 1.89–1.90 Å, 0.0 μB", "binding_eV": {"r²SCAN": 0.08, "HSE06": 0.09}}, "−1": {"r²SCAN at the core": "4 N at 1.84–1.91 Å, 1.0 μB, but not stable while the clean core is neutral, so the core itself may hold these carriers", "r²SCAN in the perfect crystal": "not calculated"}, "−2": {"r²SCAN at the core": "4 N at 1.78–1.91 Å, 0.0 μB, but not stable while the clean core is neutral, so the core itself may hold these carriers", "r²SCAN in the perfect crystal": "leaves electrons in a band"}}, "charge_levels": {"about": "Transitions between the charges that count, in eV above the perfect crystal's valence edge, so with no shallow, hydrogen-like ones. HSE06 has only the charges that r²SCAN makes stable in or near its gap, at the core or in the crystal. The core's are given only within the window in which the clean core stays neutral, as judged by the clean array's bands and by opening a bond to trap two carriers, with like trials of one.", "r²SCAN": {"crystal's_gap": 2.37, "in_the_perfect_crystal": "none found", "window": [1.02, 2.25], "at_the_core": "none found", "binding_eV_with_the_Fermi_level_at_the_window's_ends": [0.08, 0.08]}, "HSE06": {"crystal's_gap": 3.21, "in_the_perfect_crystal": "none found", "window": [1.36, 3.07], "at_the_core": "none found", "binding_eV_with_the_Fermi_level_at_the_window's_ends": [0.09, 0.09]}}, "by_place": {"about": "r²SCAN's binding at each unlike place that it relaxed, with the charge 0 there and in the perfect crystal.", "columns": ["x from the core's middle (Å)", "y", "the clean site's volume (% over the crystal's)", "nearest atoms", "binding (eV)"], "rows": [[1.9, -3.5, -3.5, "4 N at 1.86–1.89 Å", 0.08], [-3.0, 3.1, -2.4, "4 N at 1.87–1.91 Å", 0.03], [3.4, -0.7, -1.4, "4 N at 1.83–1.97 Å", 0.01], [-10.8, -8.9, 0.0, "4 N at 1.89–1.90 Å", 0.0, "between the dislocations"], [1.9, 0.4, -2.9, "4 N at 1.82–2.01 Å", -0.04], [0.3, -0.9, 9.0, "3 N + 1 Ga at 1.84–2.29 Å", -1.01]]}, "structures_in_r²SCAN": {"about": "Of the main states. Atoms are given in Å from the guest, with z along the line, and at the core y normal to {1-100}. The crystal's nearest neighbours are 1.95 Å apart. A Löwdin charge depends on its basis, and suits only a comparison of the two places.", "clean_core": {"period_ang": 5.18, "in_5.18_ang_of_line": {"rings_of_3_4_5_or_7_atoms": {"4": 2, "7": 12}, "atoms_without_their_four_usual_neighbours": {"Ga bonded to 1 Ga and 3 N": 2, "N bonded to 3 Ga and 1 N": 2}}, "shortest_and_longest_bonds_ang": {"Ga–N": [1.88, 2.18], "Ga–Ga": [2.25, 2.25], "N–N": [1.48, 1.48]}, "least_and_greatest_bond_angle_deg": [73, 135]}, "at_the_core": {"ang_from_the_core's_middle": 4.0, "clean_site's_Voronoi_volume_percent_over_the_crystal's": -3.5, "clean_site's_neighbours": {"N": 4}, "electron's_potential_energy_at_the_clean_site_over_the_far_atoms'_eV": 0.15, "nearest_atoms": "4 N at 1.86–1.89 Å", "ang_off_its_site": 0.02, "host_atoms_that_moved_over_0.3_bonds": 0, "Lowdin_charge_e": 1.1, "moment_added_to_the_cell_muB": 0.0, "atoms": ["Al 0.00 0.00 0.00", "N -1.43 0.78 -0.89", "N 1.55 0.99 -0.29", "N -0.01 0.12 1.89", "N 0.02 -1.74 -0.74", "Ga 1.50 0.99 -2.24", "Ga -0.07 -1.74 2.46", "Ga -1.66 1.08 2.31", "Ga -1.66 2.57 -0.26", "Ga 1.55 -2.70 0.01", "Ga 3.11 0.06 0.34", "Ga -1.64 -2.67 -0.36", "Ga -0.07 -1.74 -2.70", "Ga 1.49 2.77 0.68", "N -0.02 0.13 -3.26", "Ga -3.19 0.06 -0.68", "N -3.15 0.12 1.27", "Ga 1.49 0.99 2.93", "Ga -1.66 1.08 -2.85", "N -1.60 -2.66 1.59"]}, "in_the_perfect_crystal": {"nearest_atoms": "4 N at 1.89–1.90 Å", "ang_off_its_site": 0.0, "host_atoms_that_moved_over_0.3_bonds": 0, "Lowdin_charge_e": 1.11, "moment_added_to_the_cell_muB": 0.0, "relaxation_volume_from_the_cell's_pressure_ang3": -2.0, "atoms": ["Al 0.00 0.00 0.00", "N 1.55 -0.90 -0.62", "N -1.55 -0.90 -0.62", "N 0.00 1.79 -0.62", "N 0.00 0.00 1.90", "Ga -1.59 -0.92 -2.58", "Ga 1.59 -0.92 -2.58", "Ga 0.00 1.83 -2.58", "Ga 1.58 -0.91 2.59", "Ga -1.58 -0.91 2.59", "Ga 0.00 1.83 2.59", "Ga -1.59 -2.75 0.00", "Ga -1.59 2.75 0.00", "Ga -3.17 0.00 0.00", "Ga 3.17 0.00 0.00", "Ga 1.59 -2.75 0.00", "Ga 1.59 2.75 0.00", "N 0.00 0.00 -3.23"]}}, "run_times": ["r²SCAN relaxation of the host alone in the dipole's cell, with a search for lower electronic states, in our DFT code (672 atoms): 733 s on 32 vCPUs (AMD EPYC).", "a search of a defect's sites and shapes, with the learned potential PET-MAD, 2 runs (672 atoms): 170 to 268 s each on 16 vCPUs (AMD EPYC).", "r²SCAN relaxation of the defect in the dipole's cell, with a search for lower electronic states, in our DFT code, 23 runs (672 atoms): 676 to 13,247 s each on 32 vCPUs (AMD EPYC).", "relaxations with a learned potential, and not DFT, 8 runs (672 atoms): 7 to 13 s each on one shared H100.", "r²SCAN relaxation of the defect in the dipole's cell, with a search for lower electronic states, in our DFT code, 3 runs (672 atoms): 175 to 210 s each on one H100.", "r²SCAN relaxation of the host after the guest has left, in the dipole's cell, with a search for lower electronic states, in our DFT code (672 atoms): 1,461 s on 32 vCPUs (AMD EPYC).", "HSE06 single point of the defect in the dipole's cell, with a search for lower electronic states, in our DFT code, 2 runs (672 atoms): 87 to 112 s each on one H100.", "HSE06 single point of the host alone in the dipole's cell, with a search for lower electronic states, in our DFT code (672 atoms): 83 s on one H200.", "HSE06 single point of the defect in the dipole's cell, with a search for lower electronic states, in our DFT code (672 atoms): 88 s on one H200.", "r²SCAN relaxation of carriers that the clean core traps, in the dipole's cell, with a search for lower electronic states, in our DFT code, 8 runs (672 atoms): 875 to 9,835 s each on 32 vCPUs (AMD EPYC, AMD EPYC 9755, Intel Xeon).", "HSE06 single point of carriers that the clean core traps, in the dipole's cell, with a search for lower electronic states, in our DFT code (672 atoms): 83 s on one H200.", "HSE06 single point of carriers that the clean core traps, in the dipole's cell, with a search for lower electronic states, in our DFT code, which lacked memory, which ended unfinished, 2 runs: 1,740 to 2,451 s each on 60 vCPUs (AMD EPYC).", "HSE06 single point of carriers that the clean core traps, in the dipole's cell, with a search for lower electronic states, in our DFT code, 2 runs (672 atoms): 4,085 to 4,305 s each on 32 vCPUs (Intel Xeon).", "dielectric-dependent r²SCAN hybrid single point of the defect in the dipole's cell, with a search for lower electronic states, in our DFT code (672 atoms): 101 s on one H200.", "dielectric-dependent r²SCAN hybrid single point of the host alone in the dipole's cell, with a search for lower electronic states, in our DFT code (672 atoms): 111 s on one H100.", "r²SCAN relaxation of the host alone in the perfect supercell, with a search for lower electronic states, in our DFT code (672 atoms): 531 s on 32 vCPUs (AMD EPYC).", "r²SCAN relaxation of the defect in the perfect supercell, with a search for lower electronic states, in our DFT code, 3 runs (672 atoms): 623 to 859 s each on 32 vCPUs (AMD EPYC).", "HSE06 single point of the defect in the perfect supercell, with a search for lower electronic states, in our DFT code (672 atoms): 79 s on one H200.", "HSE06 single point of the host alone in the perfect supercell, with a search for lower electronic states, in our DFT code (672 atoms): 81 s on one H100.", "dielectric-dependent r²SCAN hybrid single point of the defect in the perfect supercell, with a search for lower electronic states, in our DFT code (672 atoms): 106 s on one H200.", "dielectric-dependent r²SCAN hybrid single point of the host alone in the perfect supercell, with a search for lower electronic states, in our DFT code (672 atoms): 99 s on one H200."]}